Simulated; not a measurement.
{"material": "A free film of polar orthorhombic (Pca2₁) ZrO2 with (100) faces, 4 layers of cations thick, with its lattice free, bare", "series": ["A free film of polar orthorhombic (Pca2₁) ZrO2 with (100) faces, 4 layers of cations thick, bare. What changes is the strain.", "A free film of polar orthorhombic (Pca2₁) ZrO2 with (100) faces, with its lattice free, bare. What changes is the thickness.", "A free film of a compound in the phase polar orthorhombic (Pca2₁) with (100) faces, 4 layers of cations thick, with its lattice free, bare. What changes is the compound.", "A free film of ZrO2 with faces that come from the fluorite cube's {100}, 4 layers of cations thick, with its lattice free, bare. What changes is the phase and its face."], "method": "Plane-wave PAW DFT in VASP 6.6.1, with static nuclei and a 600 eV cutoff, on a neutral periodic film of Zr8O16 with 14 Å of vacuum and a dipole correction. It was cut from the crystal's r²SCAN+rVV10 structure (indexed on a cell of 5.273, 5.062 and 5.085 Å at 90.0°, 90.0° and 90.0°), with a face of 5.062 × 5.085 Å at 90.0°. Energies are on a 2×2 k-mesh that is shifted off Γ. Levels are on a 2×2 one with Γ, which can miss a band's edge, and so are HSE06's energies, as differences from r²SCAN+rVV10's. One-shot HSE06 is HSE06's energy and levels on r²SCAN+rVV10's orbitals, without self-consistency. There is no vibrational energy, substrate or electrode. It began as the film that was found at that lattice with the help of the learned potential PET-MAD, whose search is in its own record, and r²SCAN+rVV10 then relaxed its atoms and its face's cell, with steps from PET-MAD. Areas are those before that, and its bonds are compared with the crystal's with that strain undone. Every atom was free, with no symmetry. The other functionals' values are single points on that structure and on its crystal's. By our own marks, a film keeps its phase if at most a twentieth of its middle layers' bonds break, as few are new, and as vectors they lie within 0.35 Å of the crystal's on average. A bond that moves by over 1.2 Å counts as broken.", "known_errors": ["r²SCAN+rVV10's bare surface energies, as means over Wulff shapes, against 17 measured on oxides, nearly all by calorimetry on powders: 28% off on average (our mark is 25%), and 7 are too large in size; the changes between them are 79% off (mark 50%), and 37 of 49 go the right way. This missed our marks. The measurements disagree too: monoclinic ZrO2 has 3.45 J/m² by its heat of solution (Radha et al., 2009), and 1.93 by that of adsorbing water (Drazin and Castro, 2015).", "r²SCAN+rVV10's shifts of the outer atoms, against 18 from diffraction on TiO2, Al2O3, MgO and ZnO: 64% off on average (our mark is 40%), and 12 are too large in size; 16 of 18 have the right sign. This missed our marks.", "The crystals' ionisation energies in HSE06, one-shot or self-consistent, against 9 from photoemission on oxides and GaN: 7% off on average (our mark is 10%), and 3 are too large in size; the changes between them are 71% off (mark 50%), and 24 of 27 go the right way. This missed our marks.", "A search with twice the effort, from another seed, found a lower form, by over 0.02 J/m², in 0 of 40 bare films that keep their phase. The largest gain was 0.00 J/m², or 0% of their mean surface energy.", "The records give the forms so found, but a film with no such start may have missed as much.", "In PBEsol, Quantum ESPRESSO's energies for each area differ from VASP's by 1.1% on average, in 82 of our bare films.", "On average over the 319 of our bare ZrO2 films that had both, one-shot HSE06 differs from self-consistent HSE06 by 0.2% in the energy for each area, +0.05 eV (+0.6%) in the ionisation energy and +0.12 eV (+2.4%) in the gap."], "doubts": ["Some of these results are doubtful; see the notes after them."], "thickness_at_the_crystal's_density_nm": 1.05, "r²SCAN+rVV10_phase": "Of the 42 bonds that its middle has as cut, it has broken 0, and it has made 1 new. As vectors they lie 0.25 Å from the crystal's. The coordination there is 6.4. So it keeps its phase.", "energies": {"about": "The film's energy over that of its crystal, for the area of its two faces, so it's their mean.", "surface_energy_J_per_m2": {"r²SCAN+rVV10": 2.084, "r²SCAN": 1.833, "PBEsol": 1.722, "LDA": 1.982, "one-shot HSE06": 1.704, "HSE06": 1.702, "spread_as_percent_of_the_main_value": 18}, "the_compound's_usual_phase": "monoclinic (P2₁/c)", "the_film's_energy_over_that_phase's_crystal_meV_per_cation": {"r²SCAN+rVV10": 871.6, "r²SCAN": 786.2, "PBEsol": 744.0, "LDA": 836.1, "one-shot HSE06": 746.8, "HSE06": 746.1}, "its_own_crystal's_part_of_that_meV_per_cation": {"r²SCAN+rVV10": 34.8, "r²SCAN": 50.0, "PBEsol": 52.3, "LDA": 40.1, "one-shot HSE06": 62.4, "HSE06": 62.7}}, "r²SCAN+rVV10_stress": {"principal_strains_percent": [2.94, -2.24], "energy_gained_by_freeing_the_lattice_meV_per_cation": 21.0}, "r²SCAN+rVV10_polarisation": {"cations'_mean_shift_against_the_anions_along_x_y_and_the_normal_A": {"in_the_crystal": [0.0, -0.289, 0.0], "in_the_film's_middle": [-0.03, -0.227, -0.003]}, "about_that_shift": "The film's is the crystal's, plus the mean change in each middle cation's offset from the centre of the 8 anions that are its nearest in the unstrained crystal.", "that_shift_in_the_middle_along_the_crystal's_as_percent_of_it": 79}, "levels_eV": {"the_top's_vacuum_over_the_bottom's": {"r²SCAN+rVV10": 0.38, "r²SCAN": 0.38, "PBEsol": 0.34, "LDA": 0.35, "HSE06": 0.42}, "about_the_edges": "Against the vacuum beside each face. The film's own edges are its last filled and first empty levels, wherever in the film they lie. The crystal's edges are those of the bulk, placed by the mean potential at the middle layers' cations, so they leave out surface states and confinement.", "the_film's_own_edges": {"r²SCAN+rVV10": {"top": {"ionisation_energy": 7.43, "electron_affinity": 4.04}, "bottom": {"ionisation_energy": 7.05, "electron_affinity": 3.65}, "gap": 3.4}, "one-shot HSE06": {"top": {"ionisation_energy": 8.17, "electron_affinity": 3.58}, "bottom": {"ionisation_energy": 7.79, "electron_affinity": 3.2}, "gap": 4.59}, "HSE06": {"top": {"ionisation_energy": 8.15, "electron_affinity": 3.7}, "bottom": {"ionisation_energy": 7.73, "electron_affinity": 3.28}, "gap": 4.45}}, "the_crystal's_edges": {"r²SCAN+rVV10": {"top": {"ionisation_energy": 8.27, "electron_affinity": 3.89}, "bottom": {"ionisation_energy": 7.89, "electron_affinity": 3.5}, "gap": 4.38}, "one-shot HSE06": {"top": {"ionisation_energy": 9.02, "electron_affinity": 3.41}, "bottom": {"ionisation_energy": 8.63, "electron_affinity": 3.03}, "gap": 5.61}, "HSE06": {"top": {"ionisation_energy": 9.08, "electron_affinity": 3.58}, "bottom": {"ionisation_energy": 8.66, "electron_affinity": 3.16}, "gap": 5.51}}}, "r²SCAN+rVV10_structure": {"about": "Coordinations are Hoppe's effective ones, with their weighted bond lengths. An anion's charge is Bader's, with its hydrogens'. A face's anions are those down to 1.2 Å under its outer layer of cations.", "space_group_within_0.05_A": "P1", "its_cut_leaves_two_like_faces": true, "the_crystal": {"coordination": 6.8, "bond_A": 2.148, "bader_charge_e": 2.68, "anions": ["4 O on 3 cations at 2.12 Å, -1.33 e", "4 O on 4 cations at 2.19 Å, -1.35 e"]}, "layers_of_cations_from_the_top": {"coordination": [5.0, 6.6, 6.2, 4.9], "bond_A": [2.069, 2.139, 2.13, 2.063], "bader_charge_e": [2.58, 2.67, 2.67, 2.61]}, "spacings_between_them_A": [2.525, 2.685, 2.599], "their_changes_from_the_crystal's_percent": [-4.2, 1.8, -1.4], "each_face's_anions_and_any_foreign_ones_inside": {"top": ["2 O on 2 cations at 1.97 Å, -1.20 e", "1 O on 3 cations at 2.17 Å, -1.36 e"], "bottom": ["2 O on 2 cations at 2.01 Å, -1.26 e", "1 O on 3 cations at 2.11 Å, -1.34 e", "1 O on 4 cations at 2.23 Å, -1.36 e"]}, "cell_A": [[5.113, 0.127, 0.0], [0.128, 5.069, 0.0], [0.0, 0.0, 23.9]], "fractional_positions": {"O": "0.5305 0.4818 0.7078; 0.0325 0.6368 0.7041; 0.9214 0.1080 0.6429; 0.4621 0.0186 0.6071; 0.4740 0.5282 0.6065; 0.9720 0.5764 0.5949; 0.0588 0.1040 0.5244; 0.5591 0.5073 0.5052; 0.5298 0.0048 0.4924; 0.0697 0.5974 0.4791; 0.9739 0.0589 0.4118; 0.4844 0.5035 0.4003; 0.4943 0.0011 0.3762; 0.9706 0.5466 0.3689; 0.0060 0.0207 0.2978; 0.4959 0.5020 0.2922", "Zr": "0.2285 0.3636 0.6635; 0.7222 0.7422 0.6613; 0.7387 0.2464 0.5666; 0.2806 0.7627 0.5468; 0.2618 0.2584 0.4495; 0.7420 0.7458 0.4393; 0.7461 0.2597 0.3374; 0.2574 0.7508 0.3339"}}, "notes_on_the_results": {"doubts": ["It isn't the lowest form, as even at the crystal's own lattice a film that we count as having left this phase lies 0.39 J/m² lower in r²SCAN+rVV10."]}, "run_times": ["a crystal's r²SCAN+rVV10 relaxation in VASP, with steps from PET-MAD, 10 runs (12 to 24 atoms): 274 to 1,537 s each on 16 vCPUs (AMD EPYC, Intel Xeon).", "a search of the faces with the learned potential PET-MAD, 2 runs (24 atoms): 119 to 155 s each on 16 vCPUs (AMD EPYC, Intel Xeon).", "a film's r²SCAN+rVV10 relaxation in VASP, with steps from PET-MAD, 5 runs (24 atoms): 224 to 1,448 s each on 16 vCPUs (AMD EPYC, Intel Xeon).", "relaxations with the learned potential PET-MAD, 2 runs (24 atoms): 40 to 63 s each on 8 vCPUs (AMD EPYC).", "a film's single points in VASP, in r²SCAN+rVV10, r²SCAN, PBEsol and the LDA, with Bader's charges by critic2 (24 atoms): 445 s on 16 vCPUs (AMD EPYC).", "a film's one-shot HSE06 single point in VASP, after one in r²SCAN+rVV10 (24 atoms): 159 s on 16 vCPUs (Intel Xeon).", "a film's HSE06 single point in VASP, after one in r²SCAN+rVV10 (24 atoms): 1,426 s on 16 vCPUs (AMD EPYC).", "a crystal's single points in VASP, in r²SCAN+rVV10, r²SCAN, PBEsol and the LDA, with Bader's charges by critic2 (12 atoms): 202 s on 8 vCPUs (AMD EPYC).", "a crystal's one-shot HSE06 single point in VASP, after one in r²SCAN+rVV10, 3 runs (12 atoms): 118 to 197 s each on 8 vCPUs (AMD EPYC).", "a crystal's HSE06 single point in VASP, after one in r²SCAN+rVV10 (12 atoms): 620 s on 16 vCPUs (AMD EPYC).", "a crystal's single points in VASP, in r²SCAN+rVV10, r²SCAN, PBEsol and the LDA, with Bader's charges by critic2, 2 runs (12 atoms): 179 to 240 s each on 16 vCPUs (AMD EPYC).", "a crystal's HSE06 single point in VASP, after one in r²SCAN+rVV10, 2 runs (12 atoms): 1,148 to 1,197 s each on 32 vCPUs (AMD EPYC).", "a crystal's r²SCAN+rVV10 relaxation in VASP, with steps from PET-MAD, 2 runs (12 atoms): 330 to 446 s each on 8 vCPUs (Intel Xeon)."]}